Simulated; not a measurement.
{"formula": "Cr5RuRh6", "space_group": "Immm", "property": "Mössbauer parameters", "of": {"nucleus": "99Ru"}, "method": {"name": "r²SCAN", "program": "dft", "known_error": "In our tests its isomer shifts missed 11 measured ones by 0.06 mm/s on average, of a range of 1.9."}, "notes": ["The parameters are for atoms at rest. Velocities are for the γ ray of 89.4 keV. The coupling is eQVzz, for the excited level's tabulated quadrupole moment Q of +231 mb (Stone, IAEA, INDC(NDS)-0833, 2021).", "The hyperfine field rests on the calculated magnetic order, leaves out its orbital and dipolar parts, which can be as large, and isn't given as a value. In our tests on two oxides, with parallel spins, it was 0.9 and 2.9 times the measured one.", "The isomer shift is against Ru metal, from the density at the nucleus by a straight line that is fitted to the measured shifts of 11 sites. Four of those are complex ions, which we calculated in salts of our own choice. We haven't compared this nucleus's calculated couplings with measured ones.", "The gradients are those of the magnetic state, whose order, uneven filling of the orbitals or slight distortion can give a site a gradient or an asymmetry that the structure's symmetry forbids.", "The remaining notes are on the crystal's structure and ground state.", "r²SCAN puts the magnetic metals Cr, Fe and Co too low in energy beside many of their compounds, so one that has been made can seem unstable, most of all where that element is among its competing phases.", "r²SCAN can give a metal moments that are too large, or that the real one lacks, and can choose the wrong order.", "r²SCAN's large moments on Cr made several metals' volumes over 5% too large in our tests."], "caution": "Some of these results are doubtful; see the notes after them.", "structure": {"cell": {"a": 3.816, "b": 7.455, "c": 11.449}, "sites": [["Cr", "2a", 0, 0, 0], ["Cr", "4i", 0, 0, 0.3377], ["Cr", "4j", 0.5, 0, 0.1673], ["Ru", "2d", 0.5, 0, 0.5], ["Rh", "4h", 0, 0.2522, 0.5], ["Rh", "8l", 0, 0.2488, 0.1668]], "relaxed_in": "r²SCAN", "starting_structure": "a calculated one from the Alexandria database"}, "values": {"sites": {"Ru": {"isomer_shift_mm_per_s": 0.0, "quadrupole_coupling_mm_per_s": -0.15, "Vzz_1e21_V_per_m2": -1.91, "asymmetry": 0.11, "Vzz_axis": "along b", "contact_hyperfine_field_T": null}}}, "ground_state": {"method": "r²SCAN", "program": "dft", "energy_above_hull_meV_per_atom": 10, "magnetic_order": "antiferromagnetic"}, "notes_on_the_results": {"notes": ["At Ru, a coarser mesh of k-points changes the quadrupole coupling by 0.01 mm/s.", "At Ru the calculation gives a contact hyperfine field of size 15.6 T.", "By Löwdin's projections, Ru's d orbitals hold 7.20 electrons, and dxy + dx²−y² − (dxz + dyz)/2 − dz² is +0.06, with z along the axis of Vzz. These counts move charge from anions to cations, so they compare only between sites with like neighbours, and to about 0.03 electron. A positive imbalance makes Vzz more positive, but uneven p orbitals, which aren't counted, often outweigh it.", "The remaining notes are on the crystal's structure and ground state.", "The ground state leaves out spin–orbit coupling, which is strong on Ru, and can change or remove the moments, and with them the order and any gap."]}, "run_times": {"this_property": ["r²SCAN single point with electric field gradients, 2 runs (24 atoms, spin-polarised): 58 s (270 k-points) and 98 s (576 k-points) on 16 vCPUs (AMD EPYC).", "r²SCAN single point (24 atoms, 270 k-points, spin-polarised): 73 s on 16 vCPUs (AMD EPYC).", "Together these used 61 vCPU-minutes."]}}